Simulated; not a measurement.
{"formula": "Sc3RhGa2AlSn2", "space_group": "Amm2", "property": "relaxed structure and formation energy", "method": {"name": "r²SCAN", "program": "dft", "known_error": "On alloys and other crystals with few anions or none in our tests, it missed measured formation enthalpies by 0.05 eV per atom and volumes by 1.5% on average. Its competing phases and elements may have used any of our builds. Put on one zero, their energies agreed within 0.13 meV per atom in nine of ten, but about one magnetic run in fifty ended in another state."}, "notes": ["A learned potential took the relaxation's first steps, and DFT finished it. No distortion of lower symmetry was looked for, except any that an order of spins or orbitals brings, so the crystal may be unstable against one.", "The values with spin–orbit coupling rest on a further run, with no atom moved. All the others leave it out.", "The hull is built from a list of measured and predicted phases of these elements, in the same method. Most of those were relaxed by a learned potential and then loosely by DFT, which in a few left the potential's cell as it was.", "In our tests the cohesive energies of 22 transition metals missed by 0.4 eV per atom on average, and a compound carries its elements' errors in proportion.", "The states at the Fermi level are averaged over about 0.1 eV.", "A label such as Sc1 counts that element's sites, in the structure's order.", "Our list of phases has no other structure of this formula, so none was compared.", "r²SCAN puts grey tin, the reference for Sn, about 0.1 eV per atom too far below white tin, the metal (against the real difference in Mehl et al., arXiv:2010.07168). So a metal's formation energy can be about 0.1 eV too high for each Sn atom, as our fit to measured intermetallics also finds, with a wide scatter. That changes its energy above the hull only where elemental Sn is a competing phase."], "structure": {"cell": {"a": 4.15, "b": 12.146, "c": 6.924}, "sites": [["Sc", "2a", 0, 0, 0], ["Sc", "4d", 0, 0.1956, 0.4155], ["Rh", "2a", 0, 0, 0.6054], ["Ga", "4e", 0.5, 0.1145, 0.721], ["Al", "2b", 0.5, 0, 0.3858], ["Sn", "4e", 0.5, 0.1657, 0.1099]], "relaxed_in": "r²SCAN", "before_relaxation": {"source": "a calculated one from the Open Quantum Materials Database", "space_group": "Amm2", "cell": {"a": 4.167, "b": 12.194, "c": 6.963}, "sites": [["Sc", "2a", 0, 0, 0], ["Sc", "4d", 0, 0.1969, 0.4122], ["Rh", "2a", 0, 0, 0.6031], ["Ga", "4e", 0.5, 0.1152, 0.7197], ["Al", "2b", 0.5, 0, 0.3828], ["Sn", "4e", 0.5, 0.1655, 0.1083]]}}, "values": {"formation_energy_eV_per_atom": -0.716, "energy_above_hull_meV_per_atom": 60, "cohesive_energy_eV_per_atom": 4.42, "band_gap_eV": 0.0, "states_at_fermi_level_per_eV_per_atom": 0.29, "unenhanced_sommerfeld_coefficient_mJ_per_K2_per_mol_of_atoms": 0.69, "density_g_per_cm3": 6.11, "volume_Å3_per_atom": 19.39, "magnetic_order": "none", "formation_energy_with_spin_orbit_eV_per_atom": -0.717, "band_gap_with_spin_orbit_eV": 0.0, "states_at_fermi_level_with_spin_orbit_per_eV_per_atom": 0.29, "dimensions_of_bonding": 3, "is_polar": true, "nearest_neighbours_Å": {"Rh–Al": 2.57, "Rh–Ga": 2.62, "Sc–Rh": 2.72, "Ga–Sn": 2.76}, "neighbours": {"Sc1": "1 Rh at 2.73 Å, 4 Sn at 2.99 Å, 4 Ga at 3.16 Å and 2 Al at 3.38 Å", "Sc2": "1 Rh at 2.72 Å, 4 Sn at 2.99 Å, 4 Ga (2 at 3.12 and 2 at 3.38 Å) and 2 Al at 3.16 Å", "Rh": "2 Al at 2.57 Å, 4 Ga at 2.62 Å and 3 Sc (2 at 2.72 and 1 at 2.73 Å)", "Ga": "2 Rh at 2.62 Å, 1 Al at 2.71 Å, 2 Sn at 2.76 and 2.78 Å, 1 Ga at 2.78 Å and 6 Sc (2 at 3.12, 2 at 3.16 and 2 at 3.38 Å)", "Al": "2 Rh at 2.57 Å, 2 Ga at 2.71 Å, 2 Sn at 2.77 Å and 6 Sc (4 at 3.16 and 2 at 3.38 Å)", "Sn": "2 Ga at 2.76 and 2.78 Å, 1 Al at 2.77 Å and 6 Sc at 2.99 Å"}, "shortest_distances_of_other_pairs_Å": {"Sc–Sc": 3.71}, "lowest_mixture_of_other_formulas": [{"formula": "ScSn", "space_group": "I4_1/amd", "share_of_atoms": 0.444, "formation_energy_eV_per_atom": -0.695, "structure_is_by_analogy": true}, {"formula": "ScGa2", "space_group": "Imma", "share_of_atoms": 0.333, "formation_energy_eV_per_atom": -0.624, "structure_is_from": "the Materials Project"}, {"formula": "RhAl", "space_group": "Pm-3m", "share_of_atoms": 0.222, "formation_energy_eV_per_atom": -1.167, "structure_is_from": "the Materials Project"}], "energy_above_that_mixture_meV_per_atom": 60}, "notes_on_the_results": {"notes": ["The formation energy is relative to hcp Sc (ferromagnetic in r²SCAN, unlike the real metal; the moments lower that metal by about 40 meV per Sc atom), fcc Rh, α-Ga, fcc Al and grey Sn.", "No lower state came from starting with parallel spins."]}, "run_times": {"relaxation_and_ground_state": ["The learned potential PET-MAD, first guess at the structure, which DFT may not use (9 atoms): 14 s on 4 vCPUs (AMD EPYC).", "r²SCAN single point, 5 runs (9 atoms): from 18 s (180 k-points, light settings) to 47 s (180 k-points, spin-polarised, light settings) on 4 vCPUs (Intel Xeon), summing to 2.9 min.", "r²SCAN relaxation, 2 runs (9 atoms): 19 s (480 k-points, 4 steps) and 22 s (224 k-points, 5 steps) on 16 vCPUs (Intel Xeon).", "r²SCAN single point with band energies (9 atoms, 240 k-points, bands at 219 k-points): 28 s on 16 vCPUs (Intel Xeon).", "r²SCAN single point with density of states (9 atoms, 175 k-points, 1,400-point k-mesh for the density of states): 18 s on 16 vCPUs (Intel Xeon).", "r²SCAN+SOC single point with density of states (9 atoms, 175 k-points, 1,400-point k-mesh for the density of states): 73 s on 16 vCPUs (Intel Xeon).", "Together these used 55 vCPU-minutes."]}}